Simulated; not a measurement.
{"formula": "Rb2HfMoN4", "space_group": "I-4", "property": "electric field gradients and quadrupole couplings", "method": {"name": "r²SCAN", "program": "dft", "known_error": "In our tests on 74 crystals, 83 quadrupole couplings of various elements lay typically 10% from the measured ones, and within 25% four times in five, though small ones can be far off."}, "notes": ["The gradients are for atoms at rest. Vzz is the tensor's principal value of largest size. A coupling is the size of eQVzz/h, for the isotope's tabulated quadrupole moment Q (Stone, IAEA, INDC(NDS)-0833, 2021). A site's number counts its element's sites in the structure's order.", "Spin–orbit coupling is left out, which can move the gradients at and beside Hf. In our tests it moved some heavy elements' by next to nothing, and Bi's in Bi₂Se₃ by over half.", "The remaining notes are on the crystal's structure and ground state.", "One of its competing phases is an azide, and r²SCAN makes azides too stable beside N₂. So an azide can seem stable though the real one would release energy by giving off N₂.", "The gap in r²SCAN is typically 20 to 30% too narrow, by our tests."], "structure": {"cell": {"a": 6.016, "c": 8.68}, "sites": [["Rb", "2a", 0, 0, 0], ["Rb", "2c", 0, 0.5, 0.25], ["Hf", "2b", 0, 0, 0.5], ["Mo", "2d", 0, 0.5, 0.75], ["N", "8g", 0.0944, 0.2637, 0.6296]], "relaxed_in": "r²SCAN", "starting_structure": "a calculated one from the Open Quantum Materials Database"}, "values": {"sites": {"Rb1": {"Vzz_1e21_V_per_m2": 3.28, "asymmetry": 0.0, "isotope": "87Rb", "quadrupole_coupling_size_MHz": 10.6, "highest_NQR_line_MHz": 5.29}, "Rb2": {"Vzz_1e21_V_per_m2": 2.88, "asymmetry": 0.0, "isotope": "87Rb", "quadrupole_coupling_size_MHz": 9.29, "highest_NQR_line_MHz": 4.65}, "Hf": {"Vzz_1e21_V_per_m2": 7.56, "asymmetry": 0.0, "isotope": "177Hf", "quadrupole_coupling_size_MHz": 616, "highest_NQR_line_MHz": 132}, "Mo": {"Vzz_1e21_V_per_m2": 1.87, "asymmetry": 0.0, "isotope": "95Mo", "quadrupole_coupling_size_MHz": 0.994, "highest_NQR_line_MHz": 0.298}, "N": {"Vzz_1e21_V_per_m2": -1.58, "asymmetry": 0.44, "Vzz_axis": "towards a neighbouring Hf", "isotope": "14N", "quadrupole_coupling_size_MHz": 0.781, "highest_NQR_line_MHz": 0.672}}}, "ground_state": {"method": "r²SCAN", "program": "dft", "energy_above_hull_meV_per_atom": 8, "magnetic_order": "none"}, "notes_on_the_results": {"notes": ["By Löwdin's projections, N's p orbital along the axis of Vzz holds 1.39 electrons, and the two across it 1.44 each on average. These counts move charge from anions to cations, so they compare only between sites with like neighbours, and to about 0.03 electron. In our tests an imbalance of under 0.2 electron followed the gradient poorly."]}, "run_times": {"this_property": ["r²SCAN single point with electric field gradients (8 atoms, 6×6×6 k-mesh): 13 s on 4 vCPUs (Intel Xeon).", "r²SCAN single point (8 atoms, 6×6×6 k-mesh): 9 s on 4 vCPUs (Intel Xeon).", "Together these used 88 vCPU-seconds."]}}